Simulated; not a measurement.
{"formula": "ZrTe", "space_group": "P-6m2", "property": "electron–phonon coupling and superconductivity", "method": {"name": "An attempt at harmonic phonons and their coupling to the electrons by linear response in PBEsol, with spin–orbit coupling, and then at the isotropic Eliashberg equations, with an assumed μ* of 0.13, the conventional value (arXiv:cond-mat/9604124), which we take at the phonons' root mean square energy", "program": "dft"}, "notes": ["The second relaxation has no spin–orbit coupling.", "It's in PBEsol since the DFT code's linear response in r²SCAN doesn't take spin–orbit coupling."], "caution": "Some of these results are doubtful; see the notes after them.", "structure": {"cell": {"a": 3.806, "c": 3.869}, "sites": [["Zr", "1a", 0, 0, 0], ["Te", "1d", "1/3", "2/3", 0.5]], "relaxed_in": "r²SCAN", "starting_structure": "a measured one from the Crystallography Open Database"}, "values": {"electron_phonon_coupling_lambda": null, "superconducting_temperature_K": null}, "ground_state": {"method": "r²SCAN", "program": "dft", "energy_above_hull_meV_per_atom": 0, "magnetic_order": "none"}, "notes_on_the_results": {"notes": ["No value is given. It is a semimetal or a poor metal, with a plasma energy of 0.6 eV in PBEsol, whose few carriers depend too much on the functional and the mesh.", "The run's numbers follow all the same. They may be far off.", "The DFT code relaxed the crystal again in PBEsol, where its volume is 4.0% smaller. Linear response gave its harmonic phonons and their coupling to the electrons, with spin–orbit coupling, on a mesh that stands for a supercell 12 Å wide. The electrons' smearing of 0.4 eV, with which the phonons were calculated, can hide a weak charge-density wave. For the sums over the Fermi surface, the phonons and their coupling were interpolated onto a much denser mesh.", "Coupling: λ = 0.02, with 0.08 states per eV per atom at PBEsol's Fermi level. The density of states is averaged over much less than 0.1 eV, and a mean over that range differs from it. The phonons that couple have a logarithmic mean of 4.4 meV and a root mean square of 11.7 meV, so λ⟨ω²⟩ = 3 meV². That product goes inversely as the mass of the atoms that move, so it weighs light atoms most, and compares the strength of scattering only between crystals of like masses. The highest phonon is 28.3 meV.", "Phonons under 3.6 meV give half of λ. Phonons this soft may be real, or too soft. In our test, r²SCAN gave Cd such phonons, and over twice its measured λ. By wavevector, under 1% of the zone gives half. The three lowest of the 6 branches give 82%. By the atoms that move, Zr gives 0.01 and Te gives 0.01.", "Transition: the isotropic Eliashberg equations give none down to 0.1 K with an assumed repulsion of μ* = 0.13, or even 0.10.", "The coupling makes the electrons 1 + λ = 1.02 times as heavy, and with that their heat capacity over the temperature is γ = 0.41 mJ/(mol K²) per formula unit. The bands alone give a plasma energy of E = 0.6 eV and a Fermi speed of v = 0.19 × 10⁶ m/s, in the mean over directions. With no isotropic transition, no gap, penetration depth or coherence length is given.", "With an eighth of the points on the mesh for the Fermi surface, λ comes out 21% higher. That is usually mostly the coarser mesh's own error, and no error bar. The density of states on the mesh for the Fermi surface is 94% above the converged one, so λ is probably about as much too high. The figure that is given for the states at the Fermi level is the converged one, and not the mesh's. The phonons' own mesh wasn't refined. At q = (0, 0, 0.5) and q = (0.5, 0, 0.5) in the reciprocal axes of the cell that is given, where a distortion would double the primitive cell, the phonons are merely interpolated, so an instability there could be missed.", "The remaining notes are on the crystal's structure and ground state.", "The ground state's bands, in r²SCAN, touch or overlap only slightly, and that functional can close a real gap."], "on_the_method": {"known_error": "In our tests on 11 heavy superconductors it gave 0.4 to 3.4 times the measured transition temperatures, and typically 0.8 times. Those runs had passed the checks that this one failed."}}, "run_times": {"this_property": ["PBEsol single point (2 atoms, 6×6×6 k-mesh): 4 s on 4 vCPUs (AMD EPYC).", "PBEsol relaxation, 2 runs (2 atoms): 11 s (13×13×13 k-mesh, 6 steps) and 18 s (5,508 k-points, 5 steps) on 4 vCPUs (AMD EPYC).", "PBEsol+SOC DFPT electron–phonon coupling with its ground state, Boltzmann resistivity and Eliashberg equations (2 atoms, 1,296 k-points, 48-point q-mesh, 48,000-point fine k- and q-mesh): 13 min on 60 vCPUs (Intel Xeon).", "Together these used 13 vCPU-hours."]}}